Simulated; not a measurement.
{"formula": "HgP2", "space_group": "P4_32_12", "property": "point defect", "of": {"defect": "S on P's site", "site": ["P", "8b", 0.0181, 0.0192, 0.6257]}, "method": {"name": "HSE06 supercell at one k-point, with the atoms held where r²SCAN left them after a search in PBEsol, and corrected for its size", "program": "VASP 6.6.1, with our DFT code for the band gap and the permittivities, and pydefect 0.10.1 for the correction"}, "notes": ["VASP then ran HSE06 on three of the defect's structures and on the perfect cell, with the atoms held. Those are the states that were stable in r²SCAN or might become so, and the hybrid hasn't tested any other charge. The valence-band top is the perfect cell's highest level, moved by r²SCAN's step from its k-point to the true top, and the gap of 1.8 eV is HSE06's by our DFT code. These values leave out spin–orbit coupling, which hardly changes the ground state's gap.", "Only the nearest neighbours are listed, so longer bonds may be left out.", "The remaining notes are on the crystal's structure and ground state.", "The gap in r²SCAN is typically 20 to 30% too narrow, by our tests."], "caution": "Some of these results are doubtful; see the notes after them.", "values": {"host_band_gap_eV": 1.82, "stable_charges": [1, -1], "transition_levels": [{"charges": "+1/-1", "above_valence_band_eV": 1.41, "below_conduction_band_eV": 0.41}]}, "structure": {"cell": {"a": 5.291, "c": 19.747}, "sites": [["Hg", "8b", 0.1294, 0.3486, 0.2047], ["P", "8b", 0.0181, 0.0192, 0.6257], ["P", "8b", 0.1892, 0.708, 0.4343]], "relaxed_in": "r²SCAN", "starting_structure": "a guess, made by putting other elements into another crystal's structure, and relaxing or resizing it with learned potentials"}, "ground_state": {"method": "r²SCAN", "program": "our DFT code", "energy_above_hull_meV_per_atom": 0, "magnetic_order": "none"}, "notes_on_the_results": {"notes": ["Charges from +1 to −1 were calculated, in a supercell of 96 atoms whose images lie 10.6 Å apart. There, at one mean-value k-point, away from Γ, VASP relaxed 13 defect structures with PBEsol, and then, with r²SCAN, the best at each charge that the defect held. A relaxation stops, often at its first step in the second functional, once it is predicted to gain under 4 meV more in the first or 8 meV in the second, and that gain is counted. One that runs out of steps may have up to 50 meV left. The size correction (after Kumagai and Oba) uses a static permittivity of 15.4 to 15.8 by axis. Of two sites it is on the one that is lowest at a charge of +1, by 0.24 eV in PBEsol. Its other charges were started only there, and on another site its levels may differ.", "As the Fermi level rises through the gap, the defect's charge goes from +1 to −1. (+1/−1) lies 1.41 eV above the valence-band top and 0.41 eV below the conduction-band bottom. It takes more than one electron at once (negative U), and there the charge 0 lies 0.23 eV higher.", "Counting from the valence-band top, the study from r²SCAN's energies, in the same gap, has (+1/−1) at 1.33 eV.", "At a charge of +1, it has 2 P at 2.12 to 2.20 Å, where P had 2 P at 2.17 to 2.21 Å and 2 Hg at 2.61 Å (of which 2 Hg are now 2.97 to 3.02 Å away). At a charge of −1, it has 1 P at 2.09 Å and 2 Hg at 2.71 to 2.81 Å, where P had 2 P at 2.17 to 2.21 Å and 2 Hg at 2.61 Å (of which 1 P is now 3.11 Å away), and lies 1.1 Å off the site.", "Another form of this crystal is 3 meV per atom lower, so this one may be unstable to a distortion that this supercell can't hold."], "on_the_method": {"known_error": "Twenty donors' levels were 0.13 eV from measured ones on average, but the eight deeper than 0.1 eV were 0.3 off and the worst 1.2."}}, "run_times": {"this_property": ["Our DFT code, r²SCAN single point (24 atoms, 18 k-points): 10 s on 4 vCPUs (AMD EPYC).", "Our DFT code, HSE06 single point with band energies (24 atoms, 36 k-points, bands at 2 k-points): 2.8 min on 32 vCPUs (Intel Xeon).", "Our DFT code, r²SCAN single point with band energies (24 atoms, 36 k-points, bands at 4 k-points): 19 s on 4 vCPUs (AMD EPYC).", "Our DFT code, r²SCAN DFPT Γ-point phonons, permittivity and Born charges with their ground state (24 atoms, 50 k-points, further k-points of its own for the field's response): 3.1 min on 16 vCPUs (AMD EPYC).", "pydefect, finite-size charge corrections, 14 runs: 2 to 4 s each on 4 vCPUs, summing to 32 s.", "Its runs, timed or not, include those on the perfect crystal, and the semilocal search for the defect's structures."]}}